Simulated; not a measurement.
{"formula": "CdZn3Se4", "space_group": "Amm2", "property": "point defect", "of": {"defect": "Cd on Zn's site", "site": ["Zn", "2a", 0, 0, 0.4969]}, "method": {"name": "DD-RSH-CAM supercell at one k-point, with the atoms held where r²SCAN+rVV10 left them after a search in PBEsol, and corrected for its size", "program": "VASP 6.6.1, with our DFT code for the band gap and the permittivities, and pydefect 0.10.1 for the correction"}, "notes": ["Charges from +2 to −2 were calculated, in a supercell of 48 atoms whose images lie 10.8 Å apart. There, at one mean-value k-point, away from Γ, VASP relaxed 17 defect structures with PBEsol, and then, with r²SCAN+rVV10, the best at each charge that the defect held. A relaxation stops, often at its first step in the second functional, once it is predicted to gain under 4 meV more in the first or 8 meV in the second, and that gain is counted. One that runs out of steps may have up to 50 meV left. The size correction (after Kumagai and Oba) uses a static permittivity of 9.6 to 9.7 by axis. Of two sites it is on the one that is lowest at a charge of 0, by 0.09 eV in PBEsol. Its other charges were started only there, and on another site its levels may differ.", "An electron that might trap itself beside it wasn't sought. Only the nearest neighbours are listed, so longer bonds may be left out.", "The remaining notes are on the crystal's structure and ground state.", "The gap in r²SCAN+rVV10 is typically 20 to 30% too narrow, by our tests."], "caution": "The crystal's structure or ground state is in some doubt; see the notes after the results.", "structure": {"cell": {"a": 4.057, "b": 8.147, "c": 11.548}, "sites": [["Cd", "2a", 0, 0, 0], ["Zn", "2a", 0, 0, 0.4969], ["Zn", "4e", 0.5, 0.2486, 0.2477], ["Se", "2b", 0.5, 0, 0.3722], ["Se", "2b", 0.5, 0, 0.8606], ["Se", "4d", 0, 0.2381, 0.6284]], "relaxed_in": "r²SCAN+rVV10", "starting_structure": "a calculated one from the Materials Project"}, "values": {"host_band_gap_eV": 2.61, "stable_charges": [0], "transition_levels": []}, "ground_state": {"method": "r²SCAN+rVV10", "program": "our DFT code", "energy_above_hull_meV_per_atom": 19, "magnetic_order": "none"}, "notes_on_the_results": {"notes": ["VASP then ran DD-RSH-CAM on one of the defect's structures and on the perfect cell, with the atoms held. Those are the states that were stable in r²SCAN or might become so, and the hybrid hasn't tested any other charge. The valence-band top is the perfect cell's highest level, moved by r²SCAN's step from its k-point to the true top, and the gap of 2.6 eV is DD-RSH-CAM's by our DFT code. DD-RSH-CAM's share of exact exchange falls from 100% at short range to 16% at long range, which is the inverse of the crystal's electronic permittivity, and is half way between at 0.4 Å.", "The defect is neutral at every Fermi level, with no level found in the gap. No positive state was found to be stable in the gap. No negative state was found to be stable in the gap.", "Counting from the valence-band top, the study from r²SCAN+rVV10's energies, in HSE06's gap of 2.0 eV, has no level in the gap.", "At a charge of 0, it has 4 Se at 2.63 Å, where Zn had 4 Se at 2.48 Å.", "The remaining notes are on the crystal's structure and ground state.", "Another structure of this formula, one from the Materials Project in space group P-43m, lies 6 meV per atom below the crystal."], "on_the_method": {"known_error": "This sort of defect wasn't checked systematically, but donors' levels deeper than 0.1 eV were 0.4 eV from measured ones on average, and anion vacancies' 0.2 eV."}}, "run_times": {"this_property": ["Our DFT code, r²SCAN DFPT permittivity and Born charges with their ground state (8 atoms, 120 k-points, 528-point k-mesh for the density and further k-points of its own for the field's response): 59 s on 16 vCPUs (AMD EPYC).", "Our DFT code, RPA@r²SCAN dielectric matrix at one q-point with its ground state (8 atoms, 2 k-points, 796 empty bands, 150 eV screening cutoff): 19 s on 16 vCPUs (Intel Xeon).", "Our DFT code, DD-RSH-CAM single point (8 atoms, 105 k-points): 2.0 min on 16 vCPUs (Intel Xeon).", "Our DFT code, DD-RSH-CAM's screened stand-in single point with band energies (8 atoms, 105 k-points, bands at 1 k-point): 2.7 min on 16 vCPUs (Intel Xeon).", "Our DFT code, r²SCAN single point, 2 runs (8 atoms): 9 s (54 k-points) and 20 s (224 k-points) on 4 vCPUs (AMD EPYC).", "Our DFT code, r²SCAN single point with band energies, 2 runs (8 atoms, 54 k-points): 8 s (bands at 4 k-points) and 14 s (bands at 76 k-points) on 4 vCPUs (AMD EPYC).", "Our DFT code, HSE06 single point (8 atoms, 54 k-points): 24 s on 16 vCPUs (AMD EPYC).", "Our DFT code, r²SCAN single point with band energies (8 atoms, 96 k-points, bands at 4 k-points): 11 s on 4 vCPUs (Intel Xeon).", "Our DFT code, r²SCAN DFPT Γ-point phonons, permittivity and Born charges with their ground state (8 atoms, 80 k-points, 539-point k-mesh for the density and further k-points of its own for the field's response): 2.6 min on 16 vCPUs (Intel Xeon).", "pydefect, finite-size charge corrections, 14 runs: 2 to 3 s each on 4 vCPUs, summing to 31 s.", "Its runs, timed or not, include those on the perfect crystal, and the semilocal search for the defect's structures."]}}